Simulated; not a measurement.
{"formula": "V2OF5", "space_group": "Pc", "property": "effective masses", "method": {"name": "r²SCAN+U without spin–orbit coupling or phonons, as the bare bands' conductivity masses, averaged over each edge's carriers at 300 K", "program": "The DFT code and BoltzTraP2 26.3.1"}, "notes": ["A carrier's mass is the harmonic mean over directions.", "The distance to the next band is the least at one k-point, among the states within 0.1 eV of the edge.", "A density-of-states mass is that of one band with both spins which would hold as many carriers.", "The moments are held in their order, which a real crystal may have lost at 300 K. Another order, even of nearly the same energy, can halve or double a heavy mass.", "These masses can depend strongly on the U, and with the same U two codes differed by a quarter in one of our tests. Real carriers in such a crystal may hop as small polarons, which are left out.", "Coordinates of k are in the reciprocal axes of the conventional cell.", "The remaining notes are on the crystal's structure and ground state.", "In our tests on five chlorides and bromides, the gap in r²SCAN with a U was up to 1.5 eV too narrow. We have tested no fluoride, whose gap may be several eV too narrow.", "r²SCAN+U can choose the wrong magnetic order, or give one to a crystal that really has none."], "caution": "Some of these results are doubtful; see the notes after them.", "structure": {"cell": {"a": 5.293, "b": 5.103, "c": 7.413, "beta": 93.36}, "sites": [["V", "2a", 0, 0.0017, 0], ["V", "2a", 0.4735, 0.4825, 0.995], ["O", "2a", 0.217, 0.3036, 0.9602], ["F", "2a", 0.3031, 0.196, 0.5548], ["F", "2a", 0.5097, 0.3935, 0.2518], ["F", "2a", 0.7003, 0.1963, 0.9456], ["F", "2a", 0.79, 0.3083, 0.5496], ["F", "2a", 0.9996, 0.1044, 0.2511]], "relaxed_in": "r²SCAN+U (U = 1 eV on V)", "starting_structure": "a calculated one from the Materials Project"}, "values": {"electron_mass_mₑ": 9.4, "electron_masses_by_direction_mₑ": {"normal to the ab plane": 4.7, "along b": 16, "along a": 25}, "electron_density_of_states_mass_mₑ": 5.1, "effective_density_of_conduction_states_at_300_K_per_cm3": 2.9e+20, "conduction_bottom_at": "Γ", "distance_to_the_next_conduction_band_of_its_spin_eV": 0.08, "distance_to_the_conduction_bottom_of_the_other_spin_eV": 1.11, "hole_mass_mₑ": 7.5, "hole_masses_by_direction_mₑ": {"at 12° from a": 5.1, "at 12° from the normal to the ab plane": 6.5, "along b": 20}, "hole_density_of_states_mass_mₑ": 8.2, "effective_density_of_valence_states_at_300_K_per_cm3": 5.9e+20, "valence_top_at": "zone-boundary point k = (0.5, 0.5, 0)", "distance_to_the_next_valence_band_of_its_spin_eV": 0.0, "distance_to_the_valence_top_of_the_other_spin_eV": 2.78}, "ground_state": {"method": "r²SCAN+U", "program": "dft", "energy_above_hull_meV_per_atom": 6, "magnetic_order": "ferromagnetic"}, "notes_on_the_results": {"notes": ["HSE06 puts the valence top at zone-boundary point k = (0.5, 0, 0), so the holes' masses may differ from these.", "The gap of these bands, 1.24 eV, is well under HSE06's, 2.66, but HSE06 can overstate the gaps of such compounds, so either may be the nearer.", "The remaining notes are on the crystal's structure and ground state.", "The crystal lies 6 meV per atom above another structure of this formula, one from the Materials Project in space group P3_2."], "on_the_method": {"known_error": "We have no test on magnets or on bands as narrow as its electrons' and holes', whose masses depend strongly on the functional and the U, and whose real carriers often hop as small polarons."}}, "run_times": {"this_property": ["r²SCAN+U single point with band energies, 6 runs (16 atoms, 192 k-points, spin-polarised): from 27 s (bands at 49 k-points) to 1.8 min (bands at 320 k-points) on 16 vCPUs (Intel Xeon), summing to 6.1 min.", "BoltzTraP2, band interpolation and Boltzmann transport (16 atoms, 7 bands, 396 irreducible k-points): 8 s on 4 vCPUs (AMD EPYC).", "Together these used 98 vCPU-minutes."]}}